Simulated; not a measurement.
{"formula": "Ra2LaAmO6", "space_group": "I4/m", "property": "magnetic ground state among collinear orders", "method": {"name": "r²SCAN", "program": "dft", "known_error": "On compounds of Ce, Yb and the actinides in our tests, it told rightly whether a magnet has a net moment or is an antiferromagnet in 29 of 41, and gave moments to 30 of 43 that have no magnetic order."}, "notes": ["The moments are spins alone, and a site's is that within a sphere whose radius is about 0.4 of its atom's shortest bond.", "A label such as O1 counts that element's sites, in the structure's order.", "The values with spin–orbit coupling rest on a further run, with no atom moved and the spins started along c. All the others leave it out.", "Nearly all the compounds of Am and Ra from which the hull is built are copies of like elements' compounds, so a missing competing phase is likelier than usual.", "A partly filled 5f shell has several states in r²SCAN, and a calculation can end in one that is up to 0.1 eV per atom above the lowest, with another gap and another ranking of the magnetic orders. In our tests against measurement, r²SCAN bound trivalent americium too weakly, by about 0.8 eV for each Am atom, and tetravalent by 0.4. So it can make americium divalent where it really isn't.", "The moments on americium are the spins alone, without the orbital moment, which opposes the spin and is usually as large or larger. The real moments on americium, and their order, may be quite different, or they may vanish.", "r²SCAN puts the filled 5f levels of americium too high and the empty ones too low, so the real gap may be much wider than r²SCAN's, as it was by 1.5 to 2 eV in our tests of three dioxides.", "With spin–orbit coupling a gap in r²SCAN is usually too narrow, so it needn't be nearer the real one than the gap without."], "caution": "Some of these results are doubtful; see the notes after them.", "structure": {"cell": {"a": 6.293, "c": 9.035}, "sites": [["Ra", "4d", 0, 0.5, 0.25], ["La", "2a", 0, 0, 0], ["Am", "2b", 0, 0, 0.5], ["O", "4e", 0, 0, 0.2631], ["O", "8h", 0.2176, 0.3108, 0]], "relaxed_in": "r²SCAN", "starting_structure": "a guess, made by putting other elements into another crystal's structure, with its cell estimated from like compounds, by learned potentials and a fit to DFT's volumes"}, "values": {"magnetic_order": "antiferromagnetic", "kind_of_order_is_decided_in_this_method": true, "net_moment_μB_per_formula_unit": 0.0, "site_moments_μB": {"Am": [4.02, -4.02], "O1": [0.09, -0.09], "O2": [0.09, -0.09]}, "with_spin_orbit": {"sizes_of_spin_moments_μB": {"Am": 3.81}}, "without_it_on_the_same_k_points": {"sizes_of_spin_moments_μB": {"Am": 4.02}}, "list_of_orders": [{"order": "the ground state's order (spins opposed in half of the Am–Am pairs at 6.29 Å and half at 6.34 Å)", "energy_meV_per_magnetic_atom": -8.6}, {"order": "parallel spins", "energy_meV_per_magnetic_atom": 0}, {"order": "spins opposed in none of the Am–Am pairs at 6.29 Å and all at 6.34 Å", "energy_meV_per_magnetic_atom": 0.0}, {"order": "spins opposed in all of the Am–Am pairs at 6.29 Å and half at 6.34 Å", "energy_meV_per_magnetic_atom": 0.1}]}, "ground_state": {"method": "r²SCAN", "program": "dft", "energy_above_hull_meV_per_atom": 0}, "notes_on_the_results": {"notes": ["By their coarse meshes of k-points, the list's energies can be several meV off.", "Spins are opposed in half of the Am–Am pairs at 6.29 Å and in half at 6.34 Å. The spins form alternating (101) layers, 5.2 Å apart. With its spins parallel, the net moment is 4.00 μB per formula unit, which counts the spin outside the spheres too.", "This is the lowest state found from four collinear starts. The list's distances and energies, per Am, are from rougher runs with fewer k-points, on the structure relaxed from parallel spins. With the full k-points, and relaxed only where that promised a gain, this state lies 8.6 meV per Am below parallel spins. Relaxing this order promised next to no gain, so its structure is the one to which the parallel start relaxed."]}}